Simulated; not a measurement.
{"material": "amorphous Zr₆₄Pt₂₃W₈Cu₅", "family": "amorphous metals", "design": {"base": "Zr", "second": "Cu", "second_percent": 5, "third": "Pt", "third_percent": 23, "fourth": "W", "fourth_percent": 8}, "nominal_atomic_percent": {"Cu": 5.0, "Pt": 23.0, "W": 8.0, "Zr": 64.0}, "method": "One cell of this glass, which learned potentials quenched from the melt and DFT then relaxed. One cell's values scatter about the glass's. So fast a quench leaves more disorder than a real glass has, and the composition may really crystallise or unmix. VASP then calculated the cells in r²SCAN at one k-point, without spin. A cell counts as relaxed if no force is over 0.15 eV/Å. For the moduli, our DFT code relaxed the atoms of this cell further, to a tolerance of 0.01 eV/Å, in r²SCAN at one k-point, at VASP's volume and with spin treated as in VASP. Atoms moved by up to 0.19 Å, so the moduli are of a slightly different structure from the other values'. Our DFT code then relaxed the atoms again under each of six strains, at ±1%. A cell gives no moduli if an atom then moves by over 0.15 Å. One k-point is coarse for a metal, so a finer mesh could move the moduli either way. The moduli are Voigt's averages, an upper bound. Neighbours are counted within the mean of their solid-angle shells, and their means are over the atoms. The mean bond length averages each kind of bond's median. The formation energy is from the elements' crystals and molecules, whose runs had their own cutoff and k-meshes, with no correction.", "check_against_measurements": {"summary": "Against measurements on amorphous metals, this method's mean error, and its root-mean-square error in a change, were: density 3% high and 9% (31 cases); Young's modulus 9% low and 17% (58 cases, and 2 with no value). Over amorphous materials of all sorts, they were 1% high and 2% for 50 bond lengths, and 1% high and 13% for 53 coordination numbers. No formation energy or thermal conductivity was compared. Magnetisations were compared almost only for alloys rich in Fe, Co and Ni. The spins start parallel, so a dilute alloy can keep a moment here and really be no ferromagnet, as Co₄₅Y₅₅ did, with 0.12 T. Moduli for which DFT relaxed the atoms under strain, as here, weren't compared with measurements. In those that were, a learned potential proposed how the atoms shift, which relaxes them less fully, and so gives stiffer values. So this record's method is probably further below measured moduli, on average, than that comparison shows.", "properties": {"density": {"bar": "missed, with an error in a change of 9%, against a bar of 5.5% and 80% for predicting no change", "least_change_taken_as_resolved": "10%"}, "Young's modulus": {"bar": "unchecked", "least_change_taken_as_resolved": "22%"}}}, "atoms_in_the_cell": {"Cu": 4, "Pt": 23, "W": 8, "Zr": 63}, "density_g_per_cm3": 9.965, "youngs_modulus_gpa": 69.625, "mean_coordination": 12.163, "mean_bond_length_angstrom": 3.068, "formation_energy_ev_per_atom": -0.443, "bulk_modulus_gpa": 123.129, "shear_modulus_gpa": 24.764, "failures": [], "structure_from_the_learned_potential": {"cubic_cell_side_angstrom": 12.606, "positions_angstrom": {"Cu": [[10.836, 4.585, 6.015], [7.276, 12.183, 1.291], [9.205, 3.574, 10.916], [7.363, 10.595, 3.292]], "Pt": [[5.336, 0.905, 0.363], [5.628, 3.721, 0.904], [4.569, 10.966, 9.828], [0.553, 12.553, 11.784], [3.043, 1.67, 8.111], [5.262, 11.04, 7.071], [6.916, 8.331, 6.71], [0.341, 8.216, 3.488], [11.004, 1.762, 11.693], [10.055, 7.733, 4.02], [4.15, 7.299, 3.481], [9.644, 2.724, 2.352], [2.909, 11.191, 5.084], [6.871, 4.884, 4.701], [8.113, 1.736, 7.269], [0.512, 5.555, 11.599], [2.549, 11.863, 0.97], [3.311, 4.155, 6.31], [8.393, 11.624, 7.813], [11.092, 2.118, 7.394], [5.332, 9.348, 2.094], [11.518, 12.091, 3.108], [7.054, 3.139, 9.472]], "W": [[10.297, 9.046, 12.096], [11.821, 10.727, 10.419], [9.229, 10.727, 10.305], [2.255, 6.969, 10.051], [12.547, 8.184, 11.018], [1.285, 2.812, 11.857], [7.968, 7.893, 11.032], [2.071, 6.44, 7.399]], "Zr": [[4.49, 4.602, 3.247], [4.93, 2.738, 10.893], [12.53, 1.546, 1.347], [7.005, 5.103, 11.493], [11.964, 7.223, 1.105], [11.355, 11.328, 7.819], [9.982, 12.014, 0.023], [10.053, 8.53, 8.806], [5.276, 9.588, 4.88], [4.007, 1.057, 5.505], [11.145, 5.284, 3.427], [1.581, 12.6, 3.33], [2.542, 11.531, 7.878], [8.951, 0.253, 3.08], [2.113, 3.841, 9.493], [10.879, 4.179, 0.466], [1.176, 4.568, 1.592], [8.783, 2.978, 5.006], [5.644, 0.702, 8.422], [7.184, 6.565, 8.784], [10.116, 6.25, 10.907], [11.696, 2.309, 4.266], [10.067, 9.794, 2.373], [8.973, 7.013, 1.034], [7.992, 2.078, 0.193], [0.896, 0.813, 6.183], [4.628, 10.663, 12.51], [4.907, 6.465, 5.982], [6.885, 0.031, 5.411], [12.138, 6.09, 8.71], [3.51, 5.062, 12.089], [1.841, 6.07, 4.338], [5.916, 3.304, 6.687], [10.113, 0.171, 5.816], [2.153, 9.976, 10.792], [3.977, 8.526, 8.239], [0.673, 8.886, 8.336], [6.93, 12.302, 11.105], [3.123, 2.133, 1.221], [0.583, 3.883, 6.831], [6.887, 9.727, 9.103], [3.058, 0.552, 10.841], [2.607, 9.539, 2.79], [4.479, 5.304, 8.983], [8.747, 6.442, 6.01], [7.577, 9.728, 0.381], [0.152, 10.315, 0.75], [12.033, 7.203, 6.013], [2.323, 8.671, 5.78], [2.469, 7.723, 0.367], [9.435, 1.044, 9.572], [12.286, 10.345, 4.998], [11.742, 3.625, 9.965], [0.311, 1.018, 9.298], [5.717, 6.841, 1.099], [4.908, 12.003, 2.781], [2.014, 2.904, 4.107], [7.355, 7.712, 3.498], [5.03, 7.793, 10.971], [6.215, 2.044, 3.181], [8.874, 9.867, 5.656], [7.83, 4.674, 2.233], [9.272, 4.177, 8.17]]}}, "structure_relaxed_by_dft": {"cubic_cell_side_angstrom": 12.584, "positions_angstrom": {"Cu": [[10.642, 4.552, 5.987], [7.345, 12.241, 1.305], [9.27, 3.64, 10.93], [7.391, 10.494, 3.349]], "Pt": [[5.329, 0.834, 0.32], [5.566, 3.72, 0.94], [4.496, 10.94, 9.736], [0.567, 12.554, 11.862], [3.282, 1.698, 8.172], [4.973, 11.139, 6.951], [6.841, 8.305, 6.668], [0.28, 8.322, 3.419], [11.044, 1.796, 11.699], [9.823, 7.376, 3.73], [4.079, 7.248, 3.474], [9.667, 2.776, 2.319], [2.868, 11.238, 5.023], [6.836, 4.786, 4.834], [8.142, 1.649, 7.305], [0.481, 5.528, 11.471], [2.627, 11.807, 0.937], [3.181, 3.992, 6.268], [8.517, 11.527, 7.848], [11.151, 2.129, 7.386], [5.361, 9.236, 2.037], [11.524, 12.061, 3.084], [7.183, 2.898, 9.652]], "W": [[10.281, 9.06, 12.097], [11.806, 10.719, 10.405], [9.244, 10.696, 10.312], [2.202, 6.969, 9.985], [12.506, 8.157, 10.973], [1.277, 2.864, 11.803], [7.93, 7.987, 10.985], [2.027, 6.405, 7.409]], "Zr": [[4.516, 4.534, 3.459], [4.959, 2.721, 10.859], [12.574, 1.745, 1.375], [7.032, 5.145, 11.51], [11.914, 7.186, 1.081], [11.462, 11.37, 7.786], [10.084, 12.026, 0.129], [9.913, 8.527, 8.694], [5.207, 9.559, 4.87], [4.084, 1.121, 5.454], [11.284, 5.147, 3.426], [1.606, 0.078, 3.248], [2.338, 11.518, 7.843], [8.979, 0.297, 3.123], [2.068, 3.83, 9.28], [10.987, 4.249, 0.426], [1.395, 4.794, 1.578], [8.753, 2.89, 5.033], [5.738, 0.586, 8.5], [7.111, 6.585, 8.774], [10.099, 6.28, 10.887], [11.673, 2.16, 4.241], [10.179, 9.701, 2.51], [8.85, 7.011, 1.028], [8.035, 2.126, 0.192], [1.098, 1.074, 6.264], [4.692, 10.591, 12.421], [4.789, 6.388, 6.079], [6.927, 12.506, 5.452], [12.024, 6.133, 8.58], [3.449, 5.018, 11.926], [1.795, 6.145, 4.366], [5.91, 3.294, 6.891], [10.139, 0.121, 5.825], [2.118, 9.973, 10.761], [3.856, 8.563, 8.225], [0.576, 8.882, 8.267], [7.054, 12.218, 11.147], [3.206, 2.173, 1.24], [0.451, 4.086, 6.564], [6.792, 9.769, 8.971], [3.062, 0.562, 10.845], [2.639, 9.553, 2.739], [4.465, 5.324, 9.01], [8.713, 6.4, 6.067], [7.629, 9.764, 0.542], [0.152, 10.263, 0.745], [11.74, 7.48, 5.858], [2.293, 8.659, 5.751], [2.446, 7.679, 0.334], [9.515, 1.027, 9.619], [12.514, 10.486, 5.015], [11.689, 3.634, 9.852], [0.311, 0.954, 9.354], [5.567, 6.649, 1.122], [4.95, 11.903, 2.733], [1.962, 2.93, 3.962], [7.103, 7.574, 3.646], [4.957, 7.725, 10.964], [6.258, 1.978, 3.106], [8.918, 9.72, 5.697], [7.81, 4.688, 2.354], [9.11, 4.155, 8.152]]}}, "run_times": ["tight r²SCAN relaxation in our DFT code, 6 runs (98 to 102 atoms): 57 to 334 s each on 16 vCPUs (AMD EPYC, Intel Xeon).", "r²SCAN relaxations in our DFT code at a strain of each sign, 30 runs (98 to 102 atoms): 122 to 523 s each on 16 vCPUs (AMD EPYC, Intel Xeon)."]}